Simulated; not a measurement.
{"formula": "TaOIBrCl", "space_group": "C2/m", "property": "Bader charges", "method": {"name": "r²SCAN+rVV10, with Bader's analysis of the density", "program": "our DFT code", "known_error": "In our tests on over 100 crystals, our DFT code's and VASP's mean charges of an element differed by 0.01 e in the median, and by about 0.3 e at most, in perchlorates, where our DFT code's match a calculation with all the electrons."}, "notes": ["A Bader charge is not an oxidation state: in a salt it's usually smaller, and in an alloy it also counts how the atoms share the space.", "Our own script averages the atoms' charges, and gives any maximum of the density on a bond between two like atoms of a non-metal or metalloid to those atoms.", "The values leave out spin–orbit coupling.", "The remaining notes are on the crystal's structure and ground state.", "The gap of a halide in r²SCAN+rVV10 is typically 25 to 35% too narrow, by our tests."], "structure": {"cell": {"a": 13.885, "b": 3.82, "c": 11.949, "beta": 123.07}, "sites": [["Ta", "4i", 0.1294, 0, 0.1979], ["O", "4i", 0.3805, 0, 0.8212], ["I", "4i", 0.355, 0, 0.3125], ["Br", "4i", 0.1022, 0, 0.9554], ["Cl", "4i", 0.1206, 0, 0.383]], "relaxed_in": "r²SCAN+rVV10", "starting_structure": "a calculated one from the Open Quantum Materials Database"}, "values": {"mean_charges_e": {"Ta": 2.57, "O": -1.18, "I": -0.31, "Br": -0.55, "Cl": -0.53}, "mean_basin_volumes_Å3": {"Ta": 11.3, "O": 14.5, "I": 43.7, "Br": 33.1, "Cl": 30.2}}, "ground_state": {"method": "r²SCAN+rVV10", "program": "our DFT code", "energy_above_hull_meV_per_atom": 5, "magnetic_order": "none"}, "run_times": {"this_property": ["Our DFT code, r²SCAN+rVV10 single point with Bader charges (10 atoms, 160 k-points): 13 s on 16 vCPUs (Intel Xeon)."]}}